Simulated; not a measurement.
{"formula": "AgAlSeS", "space_group": "Cc", "property": "point defect", "of": {"defect": "Ni on Al's site"}, "method": {"name": "r²SCAN supercell at one k-point, searched from several starting structures in PBEsol, corrected for its size, and set against HSE06's band edges", "program": "VASP 6.6.1, with our DFT code for the band edges and the permittivity, and pydefect 0.10.1 for the correction", "known_error": "Twenty-nine levels of Ti to Cu, nearly all in tetrahedral semiconductors, were 0.2 eV from measured ones on average, but both in gaps of over 3.5 eV were 0.8 too high; formation energies were 0.5 eV off for Schottky and Frenkel pairs, nearly all in halides, and a like calculation of neutral oxygen vacancies was 0.8 eV off."}, "notes": ["Charges from +3 to −3 were calculated, in a supercell of 48 atoms whose images lie 10.7 Å apart. There, at one mean-value k-point, away from Γ, VASP relaxed 34 defect structures with PBEsol, and then, with r²SCAN, the best at each charge that the defect held. A relaxation stops, often at its first step in the second functional, once it is predicted to gain under 4 meV more in the first or 8 meV in the second, and that gain is counted. One that runs out of steps may have up to 50 meV left. The size correction (after Kumagai and Oba) uses a static permittivity of 7.8 to 8.3 by axis.", "Where Ni has a partly filled d or f shell, its levels are less sure, since r²SCAN misplaces such a shell.", "The remaining notes are on the crystal's structure and ground state.", "r²SCAN puts Cu's and Ag's filled d levels too high, so such a compound's gap is typically 0.6 to 1.1 eV too narrow, and can close."], "caution": "Some of these results are doubtful; see the notes after them.", "structure": {"cell": {"a": 8.291, "b": 8.303, "c": 6.677, "beta": 127.36}, "sites": [["Ag", "4a", 0, 0.1414, 0], ["Al", "4a", 0.016, 0.3799, 0.5011], ["Se", "4a", 0.1545, 0.1399, 0.747], ["S", "4a", 0.1173, 0.4013, 0.2543]], "relaxed_in": "r²SCAN", "starting_structure": "a calculated one, made by putting other elements into a structure from the Materials Project or the Crystallography Open Database and relaxing it with the learned potential PET-OMat"}, "values": {"host_band_gap_eV": 2.68, "stable_charges": [0, -1], "further_charges_may_be_stable": true, "transition_levels": [{"charges": "0/-1", "above_valence_band_eV": 1.16, "below_conduction_band_eV": 1.52}], "formation_energy_with_fermi_level_at_valence_band_top_eV": {"0": 1.0, "-1": 2.16, "-2": 4.93}, "formation_energy_with_fermi_level_in_mid_gap_eV": 0.82, "growth_for_these_energies": {"favours_the_defect": "most", "chemical_potentials_from_elements_at_0_K_eV": {"Ni": -0.62, "Al": -2.48}, "in_equilibrium_with": ["solid AgAlSe₂ from the Materials Project", "solid Ni₃Se₄ from the Materials Project", "solid NiSe₂ from the Materials Project", "solid Ag₉AlSe₆ from the Materials Project"]}, "unpaired_electrons": {"0": 3, "-1": 2}, "capture_of_a_carrier": {"charge_before": 0, "captures": "electron", "zero_phonon_line_eV": 1.52, "relaxation_energy_eV": 0.23, "mean_phonon_energy_meV": 29, "huang_rhys_factor": 8.0, "classical_barrier_to_nonradiative_capture_eV": 1.77, "emission_peak_if_radiative_eV": 1.29, "emission_width_at_300_K_eV": 0.27}}, "ground_state": {"method": "r²SCAN", "program": "our DFT code", "energy_above_hull_meV_per_atom": 4, "magnetic_order": "none"}, "notes_on_the_results": {"notes": ["Aligned by the mean electrostatic potential, HSE06's valence-band top lies 0.47 eV below r²SCAN's, and its conduction-band bottom 0.11 eV above r²SCAN's, whose gap is 2.10 eV with the supercell's settings. Unless it is said below, a deep level stays put while those edges move, so its depth changes by that edge's shift.", "It isn't clear whether one of its orbitals shifts with a band edge from r²SCAN to HSE06, which leaves its donor level (between 2.34 and 2.68 eV below the conduction-band bottom) unsettled.", "At a charge of −1, with two unpaired electrons and 80% of the atoms' spin on one Ni, it has 2 S at 2.25 to 2.28 Å and 2 Se at 2.40 Å, where Al had 2 S at 2.27 Å and 2 Se at 2.39 Å. At a charge of 0, with three unpaired electrons and 58% of the atoms' spin on one Ni, it has 2 S at 2.23 Å and 2 Se at 2.37 Å, where Al had 2 S at 2.27 Å and 2 Se at 2.39 Å. At a charge of +1, with four unpaired electrons and 44% of the atoms' spin on one Ni, it has 2 S at 2.22 Å and 2 Se at 2.36 Å, where Al had 2 S at 2.27 Å and 2 Se at 2.39 Å.", "These energies put the crystal 4 meV per atom above its competing phases of other formulas, which is within the functional's error, so it is taken as level with them, which narrows the chemical potentials' range or fixes them.", "At a charge of 0 the defect can capture an electron from the conduction-band bottom, which frees 1.52 eV. The atoms then move, by 2.5 amu^½ Å in mass-weighted distance, and give 0.23 eV to phonons, so the emission peaks at 1.29 eV. Of that relaxation, 0.09 eV is the correction for the cell's size, mostly for the ions' polarisation beyond it. The motion and its forces are only those within the cell. By the forces that set off that motion, the phonons' mean energy is 29 meV, and so the Huang–Rhys factor is 8.0. That makes the band 0.20 eV wide at half its height in the cold, and 0.27 eV at 300 K. The two states' parabolas cross 1.8 eV up, which is the classical barrier to capture without light. Any error in HSE06's gap passes into these energies. Stiff modes rule the phonons' mean energy, so the Huang–Rhys factor is a lower bound. This isn't the light of a transition within Ni's own d or f shells, which wasn't calculated. In our tests in GaN, this method's emission peaks were 0.15 to 0.9 eV too low.", "The energy at a charge of +1 turns on whether one of its orbitals shifts with a band edge from r²SCAN to HSE06, so neither that nor its levels are settled. Whether a charge more positive than 0 is stable isn't known, since that turns on an energy that this method can't give.", "These numbers aren't settled, and are only for information. With the Fermi level at the valence-band top, the formation energy came out at 1.52 eV at a charge of +2 and 0.65 eV at +1. Counted from the valence-band top, the runs put the level (+1/0) at 0.35 eV.", "With the Fermi level at the valence-band top, the formation energy is 8.86 eV at a charge of −3. By these runs that charge is never stable, and in a larger cell the defect may not keep it.", "With the Fermi level less than 0.52 eV below the conduction-band bottom its energy is below zero, so it would form until it had pushed the Fermi level back.", "Only the nearest neighbours are listed, so longer bonds may be left out. HSE06 often makes so wide a gap too narrow, by a few tenths of an eV or, in the widest, by over 2 eV, so levels may lie further from one edge or both than is given, and one just inside the true gap may be missed. The edges' error also passes into the formation energies of charged states, and of those with a shallow or localised carrier."]}, "run_times": {"this_property": ["Our DFT code, r²SCAN single point (8 atoms, 60 k-points): 10 s on 4 vCPUs (AMD EPYC).", "Our DFT code, HSE06 single point with band energies (8 atoms, 60 k-points, bands at 3 k-points): 54 s on 16 vCPUs (AMD EPYC).", "Our DFT code, r²SCAN single point with band energies (8 atoms, 5×5×5 k-mesh, bands at 4 k-points): 14 s on 4 vCPUs (AMD EPYC).", "Our DFT code, r²SCAN DFPT Γ-point phonons, permittivity and Born charges with their ground state (8 atoms, 80 k-points, further k-points of its own for the field's response): 42 s on 16 vCPUs (AMD EPYC).", "pydefect, finite-size charge corrections, 40 runs: 2 to 3 s each on 4 vCPUs (AMD EPYC), summing to 1.8 min.", "Its runs, timed or not, include those on the perfect crystal, and any on an element, but not those behind its hull of competing phases."]}}